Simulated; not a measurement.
{"formula": "MgHfN2", "space_group": "I4_1/amd", "property": "point defect", "of": {"defect": "Li on Mg's site"}, "method": {"name": "DD-RSH-CAM supercell at one k-point, with the atoms held where r²SCAN left them after a search in PBEsol, and corrected for its size", "program": "VASP 6.6.1, with our DFT code for the band gap and the permittivities, and pydefect 0.10.1 for the correction", "known_error": "Four deep acceptors' levels were 0.4 to 1.2 eV deeper than measured."}, "notes": ["Charges from +1 to −1 were calculated, in a supercell of 80 atoms whose images lie 9.9 Å apart. There, at one mean-value k-point, away from Γ, VASP relaxed six defect structures with PBEsol, and then, with r²SCAN, the best at each charge that the defect held. A relaxation stops, often at its first step in the second functional, once it is predicted to gain under 4 meV more in the first or 8 meV in the second, and that gain is counted. One that runs out of steps may have up to 50 meV left. The size correction (after Kumagai and Oba) uses a static permittivity of 38 to 46 by axis.", "Only the nearest neighbours are listed, so longer bonds may be left out.", "A shallow level's depth isn't the hybrid's own, since the model takes its mass and permittivity from the study in r²SCAN.", "The remaining notes are on the crystal's structure and ground state.", "The gap in r²SCAN is typically 20 to 30% too narrow, by our tests."], "caution": "Some of these results are doubtful; see the notes after them.", "values": {"host_band_gap_eV": 2.01, "stable_charges": [0, -1], "transition_levels": [{"charges": "0/-1", "above_valence_band_eV": 0.0, "below_conduction_band_eV": 2.01, "kind": "shallow acceptor"}]}, "structure": {"origin_choice": 2, "cell": {"a": 4.418, "c": 9.142}, "sites": [["Mg", "4a", 0, 0.75, 0.125], ["Hf", "4b", 0, 0.25, 0.375], ["N", "8e", 0, 0.25, 0.1353]], "relaxed_in": "r²SCAN", "starting_structure": "a calculated one from the Open Quantum Materials Database"}, "ground_state": {"method": "r²SCAN", "program": "our DFT code", "energy_above_hull_meV_per_atom": 0, "magnetic_order": "none"}, "notes_on_the_results": {"notes": ["VASP then ran DD-RSH-CAM on two of the defect's structures and on the perfect cell, with the atoms held. Those are the states that were stable in r²SCAN or might become so, and the hybrid hasn't tested any other charge. The valence-band top is the perfect cell's highest level, moved by r²SCAN's step from its k-point to the true top, and the gap of 2.0 eV is DD-RSH-CAM's by our DFT code. These values leave out spin–orbit coupling, which narrows the ground state's gap by 0.06 eV. DD-RSH-CAM's share of exact exchange falls from 100% at short range to 13% at long range, which is the inverse of the crystal's electronic permittivity, and is half way between at 0.3 Å. Where a band edge is made of d levels whose shell isn't full, DD-RSH-CAM's gap can be far too wide: by 1 to 3 eV in the monoxides from MnO to NiO (Liu et al., 2020, J. Phys.: Condens. Matter 32, 015502). In our tests it is 0.7 eV too wide in TiO₂, whose shell is empty, and in LiCoO₂, whose cobalt has no moment, it is 6.5 eV where HSE06 gives 4.2.", "As the Fermi level rises through the gap, the defect's charge goes from 0 to −1. (0/−1) is shallow: no deeper state of its hole was found, and a hydrogen-like model with a calculated band mass of 0.66 free-electron masses binds it by under 0.01 eV. No positive state was found to be stable in the gap.", "Counting from the valence-band top, the study from r²SCAN's energies, in HSE06's gap of 1.8 eV, has (0/−1) shallow, under 0.01 eV from the valence-band top by a hydrogen-like model.", "At a charge of −1, it has 6 N at 2.23 to 2.45 Å, where Mg had 6 N at 2.21 to 2.38 Å.", "In DD-RSH-CAM some of the charge is in a band at a charge of 0, so that state is left out.", "These further numbers aren't settled. A state at a charge of 0 isn't counted, since some of the charge is in a band. If it is counted, then by DD-RSH-CAM's own states, at 0 and −1, (0/−1) lies 0.08 eV above the valence-band top. The energy of so spread a hole depends on the cell. At its one k-point, the perfect crystal's highest filled level lies 0.27 eV below the valence-band top, and the hole gains up to 0.25 eV by exchange with itself."]}, "run_times": {"this_property": ["Our DFT code, r²SCAN DFPT permittivity and Born charges with their ground state (8 atoms, 245 k-points, further k-points of its own for the field's response): 18 s on 16 vCPUs (Intel Xeon).", "Our DFT code, RPA@r²SCAN dielectric matrix at one q-point with its ground state (8 atoms, 9 k-points, 801 empty bands, 150 eV screening cutoff): 7 s on 4 vCPUs (AMD EPYC).", "Our DFT code, DD-RSH-CAM single point (8 atoms, 6×6×6 k-mesh): 25 s on 16 vCPUs (AMD EPYC).", "Our DFT code, r²SCAN single point (8 atoms, 5×5×5 k-mesh): 7 s on 4 vCPUs (AMD EPYC).", "Our DFT code, HSE06 single point (8 atoms, 6×6×6 k-mesh): 21 s on 16 vCPUs (AMD EPYC).", "Our DFT code, r²SCAN single point with band energies (8 atoms, 245 k-points, bands at 4 k-points): 7 s on 4 vCPUs (AMD EPYC).", "Our DFT code, r²SCAN DFPT Γ-point phonons, permittivity and Born charges with their ground state (8 atoms, 245 k-points, further k-points of its own for the field's response): 14 s on 16 vCPUs (AMD EPYC).", "pydefect, finite-size charge corrections, 8 runs: 2 to 3 s each on 4 vCPUs, summing to 19 s.", "Its runs, timed or not, include those on the perfect crystal, and the semilocal search for the defect's structures."]}}